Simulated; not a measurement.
{"formula": "Pd2Cu3", "space_group": "C2/m", "property": "relaxed structure and formation energy", "method": {"name": "r²SCAN", "program": "dft", "known_error": "On alloys and other crystals with few anions or none in our tests, it missed measured formation enthalpies by 0.05 eV per atom and volumes by 1.5% on average. Its competing phases and elements may have used any of our builds. Put on one zero, their energies agreed within 0.13 meV per atom in nine of ten, but about one magnetic run in fifty ended in another state."}, "notes": ["A learned potential took the relaxation's first steps, and DFT finished it. No distortion of lower symmetry was looked for, except any that an order of spins or orbitals brings, so the crystal may be unstable against one.", "The hull is built from a list of measured and predicted phases of these elements, in the same method. Most of those were relaxed by a learned potential and then loosely by DFT, which in a few left the potential's cell as it was.", "In our tests the cohesive energies of 22 transition metals missed by 0.4 eV per atom on average, and a compound carries its elements' errors in proportion.", "The states at the Fermi level are averaged over about 0.1 eV.", "A label such as Cu1 counts that element's sites, in the structure's order.", "The formation energy is relative to fcc Pd (ferromagnetic in r²SCAN, unlike the real metal; the moments lower that metal by about 10 meV per Pd atom) and fcc Cu."], "values": {"formation_energy_eV_per_atom": -0.105, "energy_above_hull_meV_per_atom": 13, "cohesive_energy_eV_per_atom": 4.08, "band_gap_eV": 0.0, "states_at_fermi_level_per_eV_per_atom": 0.31, "unenhanced_sommerfeld_coefficient_mJ_per_K2_per_mol_of_atoms": 0.73, "density_g_per_cm3": 10.35, "volume_Å3_per_atom": 12.95, "magnetic_order": "none", "dimensions_of_bonding": 3, "is_polar": false, "nearest_neighbours_Å": {"Pd–Cu": 2.57}, "neighbours": {"Pd": "9 Cu at 2.57 to 2.68 Å and 3 Pd (1 at 2.67 and 2 at 2.70 Å) [cuboctahedron]", "Cu1": "6 Pd (4 at 2.58 and 2 at 2.68 Å) and 6 Cu (2 at 2.61 and 4 at 2.68 Å) [cuboctahedron]", "Cu2": "6 Pd at 2.57 to 2.67 Å and 6 Cu (4 at 2.61 and 2 at 2.68 Å) [cuboctahedron]"}, "lowest_mixture_of_other_formulas": [{"formula": "Pd3Cu4", "space_group": "R-3", "share_of_atoms": 0.84, "formation_energy_eV_per_atom": -0.121, "structure_is_from": "Alexandria"}, {"formula": "PdCu3", "space_group": "P4/mmm", "share_of_atoms": 0.16, "formation_energy_eV_per_atom": -0.102, "structure_is_from": "the Materials Project"}], "energy_above_that_mixture_meV_per_atom": 13}, "structure": {"cell": {"a": 8.21, "b": 3.757, "c": 5.813, "beta": 133.76}, "sites": [["Pd", "4i", 0.4077, 0, 0.2002], ["Cu", "2a", 0, 0, 0], ["Cu", "4i", 0.1974, 0, 0.5943]], "relaxed_in": "r²SCAN", "before_relaxation": {"source": "a calculated one from the Alexandria database", "space_group": "C2/m", "cell": {"a": 8.333, "b": 3.804, "c": 5.904, "beta": 133.99}, "sites": [["Pd", "4i", 0.4075, 0, 0.2005], ["Cu", "2a", 0, 0, 0], ["Cu", "4i", 0.1978, 0, 0.595]]}}, "notes_on_the_results": {"notes": ["Another structure of this formula, one from the Materials Project in space group P4/mmm, lies 4 meV per atom below the crystal, which counts as a tie, and has nearly the same volume.", "No lower state came from starting with parallel spins."]}, "run_times": {"relaxation_and_ground_state": ["The learned potential PET-MAD, first guess at the structure, which DFT may not use (5 atoms): 8 s on 4 vCPUs (AMD EPYC).", "r²SCAN single point, 5 runs (5 atoms): from 9 s (144 k-points, spin-polarised) to 22 s (1,296 k-points) on 4 vCPUs (AMD EPYC), summing to 72 s.", "r²SCAN relaxation, 2 runs (5 atoms): 10 s (640 k-points, 5 steps) and 15 s (1,296 k-points, 6 steps) on 16 vCPUs (AMD EPYC).", "r²SCAN single point with band energies (5 atoms, 768 k-points, bands at 814 k-points): 10 s on 16 vCPUs (AMD EPYC).", "Together these used 15 vCPU-minutes."]}}